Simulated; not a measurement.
{"material": "amorphous Si₆₁Al₃₉ oxynitride with 17% N", "nominal_atomic_percent": {"Al": 14.64, "N": 10.62, "O": 51.84, "Si": 22.9}, "how_its_cells_were_made": "The learned potential PET-MAD-S 1.6 cooled 6 melts of about 100 atoms (starting temperature 3800 to 4400 K) at 83 to 97 K/ps, with its pressure corrected to DFT's, to 45% of their starting temperature, and then to 300 K in a few ps. VASP, in r²SCAN+rVV10 without spin, then relaxed each glass's atoms and volume at 0 K. Springs kept the hot anions from pairing. So fast a quench leaves more disorder than a real glass has, and the composition may really crystallise or unmix.", "cell": "Number 4 of 6. One cell's values scatter about the glass's.", "atoms_in_the_cell": {"Al": 15, "N": 11, "O": 52, "Si": 23}, "structure": {"method": "A learned potential's quench, last relaxed in r²SCAN+rVV10 by our DFT code.", "cubic_cell_side_angstrom": 10.635, "positions_angstrom": {"Al": [[3.62, 3.77, 4.42], [4.36, 7.01, 4.96], [0.15, 0.48, 1.87], [5.54, 2.53, 9.85], [2.62, 9.37, 3.37], [7.33, 4.44, 1.31], [1.48, 1.33, 4.24], [10.29, 5.34, 0.07], [1.85, 8.72, 8.76], [5.53, 6.65, 7.67], [9.35, 9.48, 10.0], [5.59, 8.69, 2.38], [2.11, 4.73, 1.52], [4.91, 5.87, 2.4], [1.35, 7.1, 3.95]], "N": [[3.35, 0.82, 4.76], [0.4, 3.75, 0.91], [8.75, 0.52, 9.56], [8.64, 4.06, 2.63], [1.49, 7.21, 7.79], [9.29, 6.99, 6.95], [4.62, 3.6, 8.72], [2.66, 8.38, 10.39], [8.1, 8.31, 0.12], [7.17, 6.46, 8.84], [4.36, 3.11, 5.91]], "O": [[0.88, 1.02, 0.41], [7.15, 2.89, 0.12], [1.69, 8.13, 2.38], [5.69, 4.13, 2.16], [1.49, 0.01, 2.97], [8.98, 1.89, 7.04], [0.22, 0.48, 8.11], [2.29, 1.74, 7.03], [2.9, 4.65, 10.59], [3.29, 3.43, 2.58], [7.28, 8.88, 2.71], [5.19, 8.4, 0.74], [0.69, 0.45, 5.52], [2.29, 4.66, 7.94], [9.96, 5.97, 9.03], [0.94, 6.34, 0.69], [6.6, 2.74, 7.38], [7.74, 3.44, 5.14], [9.66, 9.81, 1.35], [10.57, 8.61, 9.07], [6.77, 9.86, 7.35], [8.64, 4.39, 7.45], [7.22, 0.18, 1.09], [1.56, 5.68, 5.6], [8.56, 5.48, 0.35], [2.14, 2.57, 9.49], [6.21, 1.01, 9.36], [10.18, 2.73, 9.28], [5.32, 1.71, 3.12], [4.59, 7.05, 9.08], [2.81, 8.0, 4.54], [4.56, 2.2, 0.6], [5.65, 7.86, 6.11], [4.15, 5.39, 4.09], [1.28, 5.36, 3.21], [4.3, 9.86, 2.89], [3.28, 6.28, 1.68], [8.24, 6.06, 4.6], [9.12, 1.82, 1.22], [10.1, 4.23, 4.89], [2.23, 9.81, 7.49], [4.71, 0.74, 7.19], [1.87, 3.19, 4.65], [5.96, 5.18, 6.81], [0.08, 2.0, 3.03], [8.04, 8.67, 5.31], [5.94, 10.28, 4.84], [4.69, 9.59, 9.06], [10.41, 7.58, 4.49], [6.4, 6.07, 1.03], [3.81, 6.43, 6.6], [5.25, 7.33, 3.38]], "Si": [[10.53, 7.25, 8.08], [4.78, 0.42, 3.97], [9.85, 3.02, 2.05], [9.02, 7.36, 5.28], [4.72, 2.78, 2.04], [8.61, 4.5, 4.26], [5.32, 3.75, 7.16], [8.0, 3.11, 6.71], [6.62, 9.18, 5.87], [2.18, 7.36, 1.0], [3.03, 3.9, 9.19], [4.35, 8.33, 10.01], [8.02, 9.41, 1.44], [7.89, 1.34, 0.16], [2.34, 6.0, 7.06], [1.35, 0.41, 6.98], [5.63, 10.62, 8.26], [7.44, 6.76, 10.51], [0.79, 2.45, 10.34], [9.62, 1.42, 8.45], [0.98, 4.53, 4.61], [8.49, 5.87, 8.01], [3.7, 1.59, 6.28]]}}, "density": {"method": "The volume that VASP's r²SCAN+rVV10 gave after the learned potential's quench.", "known_error": "It was 4% from the measured density (root mean square) in 45 oxide glasses and dense films.", "g_per_cm3": 2.81}, "thermal_conductivity": {"method": "Calculated by the harmonic theory of Allen and Feldman, in r²SCAN+rVV10 without spin, by our plane-wave PAW DFT code. That relaxed the cell's atoms again at its volume, to 0.003 eV/Å, and found its force constants by perturbation theory, at 500 eV and Γ. They were interpolated to 4×4×4 wavevectors, with the long-ranged forces of the Born charges. A mode's diffusivity sums its couplings to the others by the heat flux, and we gave that sum's delta function a Gaussian's standard deviation of 1.5 meV, which is four spacings of the lower half of the modes. The modes have Bose–Einstein statistics, and the structure is frozen at every temperature. Anharmonicity, the long free paths of sound waves, any electrons' heat and a film's interfaces are left out.", "known_error": "It usually reads low, and it failed its check on films. For about 55 bulk oxide glasses at room temperature, it gave a median 0.8 of the measured value, and 0.65 to 1.1 for eight in ten. About a quarter of those were measured as diffusivities, which we multiplied by our own heat capacities. For 19 oxide and nitride films the median was 0.8 too, but that range was 0.5 to 1.6, and it predicted the changes between one laboratory's films no better than assuming none. In–Zn and In–Ga–Zn oxides read 0.45 to 0.75, and no oxide of Hf or Zr could be checked. Other temperatures are nearly unchecked, and the cold values can be much lower still, as Si₃N₄'s was at 100 K.", "at_300_k_w_per_m_k": 1.18, "along_x_y_and_z_at_300_k_w_per_m_k": [1.12, 1.16, 1.26], "by_temperature_w_per_m_k": {"100 K": 0.49, "150 K": 0.749, "200 K": 0.938, "250 K": 1.08, "300 K": 1.18, "400 K": 1.31, "500 K": 1.4, "600 K": 1.45}}, "dielectric_response": {"method": "Perturbation theory in r²SCAN+rVV10 by our DFT code, on a shifted 2×2×2 mesh, with the ions' part from the harmonic modes at Γ. One soft mode can dominate that part in a cell.", "known_error": "These weren't themselves checked against measurements. In 356 oxide cells both constants were a median 2% above those of a method in VASP, whose static constant erred by about 25% against measured oxides. That one was 1.6 to 1.8 times too high for five of nine films with much La or Zr, and only 0.4 to 0.6 of the four highest measured constants, those of Nb₂O₅, SrTa₂O₆, LaLuO₃ and a bismuth borate.", "electronic_dielectric_constant": 2.76, "static_dielectric_constant": 7.2, "mean_born_charges_e": {"Al": 2.84, "N": -2.1, "O": -1.79, "Si": 3.19}}, "run_times": ["r²SCAN+rVV10 relaxation, perturbation theory with a field and Allen–Feldman sums in our DFT code (101 atoms): 464 s on 16 vCPUs (AMD EPYC)."]}